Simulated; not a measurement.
{"material": "amorphous Si₈₉Al₁₁ oxynitride with 66% N", "family": "silicate glasses and oxynitrides", "design": {"base": "Si", "second": "Al", "second_percent": 11, "third": null, "third_percent": 0, "fourth": null, "fourth_percent": 0, "nitrogen": 66}, "nominal_atomic_percent": {"Al": 4.47, "N": 39.2, "O": 20.19, "Si": 36.14}, "method": "The learned potential PET-MAD-S 1.6 cooled 6 melts of about 101 atoms (starting temperature 3600 to 4200 K) at 80 to 91 K/ps, with its pressure corrected to DFT's, to 45% of their starting temperature, and then to 300 K in a few ps. r²SCAN+rVV10 then relaxed each glass's atoms and volume at 0 K. Springs kept the hot anions from pairing. So fast a quench leaves more disorder than a real glass has, and the composition may really crystallise or unmix. VASP then calculated the cells in r²SCAN+rVV10 at one k-point, without spin. A cell counts as relaxed if no force is over 0.15 eV/Å. A learned potential proposes how the ions follow a strain or a field, and directions in which it slides are pinned. That can leave one cell's modulus a fifth too high. The moduli are Voigt's averages, an upper bound. Neighbours are counted within 1.32 times the cation's usual distance to its three nearest anions, and their means are over the cations. The mean bond length averages each kind of bond's median. The formation energy is from the elements' crystals and molecules, whose runs had their own cutoff and k-meshes, with no correction. The electrons' responses are plain r²SCAN's. The spectrum is of independent electrons on a finer mesh, with the empty bands raised by HSE06's shift. Tauc's line is fitted where α is 30,000 to 200,000 per cm, and no gap is given where it ends well below the cells' lowest transitions. The index is at 633 nm, from ε∞ in a finite field, with that spectrum's dispersion.", "check_against_measurements": {"summary": "Against measurements on dense films and bulk glasses of oxides and oxynitrides, this method's mean error, and its root-mean-square error in a change, were: density 1% low and 5% (45 cases); Young's modulus 18% low and 21% (29 cases); index 1% high and 3% (34 cases); dielectric constant κ 3% low and 37% (76 cases); Tauc gap 13% low and 23% (31 cases, and 1 with no value). Over amorphous materials of all sorts, they were 1% high and 2% for 50 bond lengths, and 1% high and 13% for 53 coordination numbers. No formation energy or thermal conductivity was compared.", "properties": {"density": {"bar": "met", "least_change_taken_as_resolved": "12%"}, "Young's modulus": {"bar": "missed, with an error in a change of 21% (23% among films), against a bar of 11% and 64% for predicting no change", "least_change_taken_as_resolved": "26%"}, "refractive index": {"bar": "missed, with an error in a change of 4.1% among films, against a bar of 3.5% and 19% for predicting no change", "least_change_taken_as_resolved": "7%"}, "dielectric constant κ": {"bar": "missed, with an error in a change of 37% (45% among films), against a bar of 15% and 90% for predicting no change", "least_change_taken_as_resolved": "45%"}, "Tauc gap": {"bar": "missed, with an error in a change of 23%, against a bar of 9% and 39% for predicting no change", "least_change_taken_as_resolved": "26%"}, "mean bond length": {"bar": "missed, with an error in a change of 2.7% among films, against a bar of 2% and 22% for predicting no change", "least_change_taken_as_resolved": "4%"}, "mean coordination number": {"bar": "missed, with an error in a change of 13% (15% among films), against a bar of 10% and 69% for predicting no change", "least_change_taken_as_resolved": "17%"}}}, "density_g_per_cm3": {"mean": 2.844, "standard_error": 0.033, "cells": 6}, "youngs_modulus_gpa": {"mean": 182.089, "standard_error": 9.562, "cells": 6}, "refractive_index": {"mean": 1.867, "standard_error": 0.014, "cells": 4}, "static_dielectric_constant": {"mean": 7.242, "standard_error": 0.217, "cells": 4}, "tauc_gap_ev": {"mean": 4.726, "standard_error": 0.057, "cells": 4}, "mean_coordination": {"mean": 3.996, "standard_error": 0.013, "cells": 6}, "mean_bond_length_angstrom": {"mean": 1.726, "standard_error": 0.001, "cells": 6}, "formation_energy_ev_per_atom": {"mean": -1.627, "standard_error": 0.011, "cells": 6}, "reuss_lower_bound_on_youngs_modulus_gpa": 171.299, "neighbours": {"Al": {"N": {"number": 3.037, "median_distance_angstrom": 1.889}, "O": {"number": 1.0, "median_distance_angstrom": 1.778}}, "N": {"Al": {"number": 0.346, "median_distance_angstrom": 1.889}, "Si": {"number": 2.688, "median_distance_angstrom": 1.734}}, "O": {"Al": {"number": 0.22, "median_distance_angstrom": 1.778}, "Si": {"number": 1.927, "median_distance_angstrom": 1.641}}, "Si": {"N": {"number": 2.909, "median_distance_angstrom": 1.734}, "O": {"number": 1.082, "median_distance_angstrom": 1.641}}}, "spectrum": {"note": "Near and below the gap it includes the defect states that so fast a quench leaves.", "photon_energy_ev": [3.7, 4.2, 4.7, 5.2, 5.7, 6.2, 6.7, 7.2, 7.7], "epsilon_2": [0.0, 0.001, 0.027, 0.152, 0.321, 0.638, 0.983, 1.434, 1.858]}, "notes_on_the_results": {"remarks": ["HSE06's highest filled and lowest empty levels at Γ, which may be a defect's, lie 4.50, 4.02, 4.42, 4.45 eV apart in the cells. It puts the six levels on each side of the gap 0.94 eV further apart, on average, than r²SCAN does.", "Tauc's line is fitted to the cells' mean r²SCAN spectrum of independent electrons, raised by that much, where α is 30,000 to 200,000 cm⁻¹. α first reaches 10,000 cm⁻¹ at 5.00 eV and 100,000 cm⁻¹ at 6.30 eV.", "The cells' own indices are 1.872, 1.876, 1.892, 1.827, and those cells' mean density is 2.853 g/cm³."]}, "run_times": ["melt and quench on the learned potential PET-MAD-S 1.6 (with VASP's single points, to correct its pressure), 6 runs (101 atoms): 3,361 to 6,770 s each on 4 vCPUs (AMD EPYC, Intel Xeon).", "r²SCAN+rVV10 relaxation in VASP, 6 runs (101 atoms): 186 to 2,233 s each on 16 vCPUs (AMD EPYC, Intel Xeon).", "r²SCAN response to a field in VASP, 4 runs (101 atoms): 856 to 2,700 s each on 16 vCPUs (AMD EPYC).", "r²SCAN+rVV10 force constants in VASP, 4 runs (101 atoms): 381 to 851 s each on 16 vCPUs (AMD EPYC).", "r²SCAN+rVV10 elastic constants in VASP, 6 runs (101 atoms): 582 to 1,763 s each on 16 vCPUs (AMD EPYC, Intel Xeon).", "HSE06 levels in VASP, 4 runs (101 atoms): 121 to 171 s each on 16 vCPUs (AMD EPYC).", "r²SCAN optical spectrum in VASP, 4 runs (101 atoms): 444 to 641 s each on 16 vCPUs (AMD EPYC)."]}